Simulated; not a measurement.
{"material": "amorphous Al₉₃Hf₇ oxide", "family": "amorphous high-κ oxides", "design": {"base": "Al", "second": "Hf", "second_percent": 7, "third": null, "third_percent": 0, "fourth": null, "fourth_percent": 0, "nitrogen": 0}, "nominal_atomic_percent": {"Al": 36.69, "Hf": 2.76, "O": 60.55}, "method": "One cell of this glass, which learned potentials quenched from the melt and DFT then relaxed. One cell's values scatter about the glass's. Springs kept the hot anions from pairing. So fast a quench leaves more disorder than a real glass has, and the composition may really crystallise or unmix. VASP then calculated the cells in r²SCAN+rVV10 at one k-point, without spin. A cell counts as relaxed if no force is over 0.15 eV/Å. A learned potential proposes how the ions follow a strain or a field, and directions in which it slides are pinned. That can leave one cell's modulus a fifth too high. The moduli are Voigt's averages, an upper bound. Neighbours are counted within 1.32 times the cation's usual distance to its three nearest anions, and their means are over the cations. The mean bond length averages each kind of bond's median. The formation energy is from the elements' crystals and molecules, whose runs had their own cutoff and k-meshes, with no correction. The electrons' responses are plain r²SCAN's. The spectrum is of independent electrons on a finer mesh, with the empty bands raised by HSE06's shift. Tauc's line is fitted where α is 30,000 to 200,000 per cm, and no gap is given where it ends well below the cells' lowest transitions. The index is at 633 nm, from ε∞ in a finite field, with that spectrum's dispersion.", "check_against_measurements": {"summary": "Against measurements on dense films and bulk glasses of oxides and oxynitrides, this method's mean error, and its root-mean-square error in a change, were: density 1% low and 5% (45 cases); Young's modulus 18% low and 21% (29 cases); index 1% high and 3% (34 cases); dielectric constant κ 3% low and 37% (76 cases); Tauc gap 13% low and 23% (31 cases, and 1 with no value). Over amorphous materials of all sorts, they were 1% high and 2% for 50 bond lengths, and 1% high and 13% for 53 coordination numbers. No formation energy or thermal conductivity was compared.", "properties": {"density": {"bar": "met", "least_change_taken_as_resolved": "12%"}, "Young's modulus": {"bar": "missed, with an error in a change of 21% (23% among films), against a bar of 11% and 64% for predicting no change", "least_change_taken_as_resolved": "26%"}, "refractive index": {"bar": "missed, with an error in a change of 4.1% among films, against a bar of 3.5% and 19% for predicting no change", "least_change_taken_as_resolved": "7%"}, "dielectric constant κ": {"bar": "missed, with an error in a change of 37% (45% among films), against a bar of 15% and 90% for predicting no change", "least_change_taken_as_resolved": "57%"}, "Tauc gap": {"bar": "missed, with an error in a change of 23%, against a bar of 9% and 39% for predicting no change", "least_change_taken_as_resolved": "26%"}, "mean bond length": {"bar": "missed, with an error in a change of 2.7% among films, against a bar of 2% and 22% for predicting no change", "least_change_taken_as_resolved": "4%"}, "mean coordination number": {"bar": "missed, with an error in a change of 13% (15% among films), against a bar of 10% and 69% for predicting no change", "least_change_taken_as_resolved": "17%"}}}, "atoms_in_the_cell": {"Al": 36, "Hf": 3, "O": 60}, "density_g_per_cm3": 3.875, "youngs_modulus_gpa": 162.0, "mean_coordination": 4.769, "mean_bond_length_angstrom": 1.844, "formation_energy_ev_per_atom": -3.261, "static_dielectric_constant": 9.941, "refractive_index": 1.722, "tauc_gap_ev": 6.0, "bulk_modulus_gpa": 129.165, "shear_modulus_gpa": 62.744, "electronic_dielectric_constant": 2.918, "hse06_gap_between_levels_at_gamma_ev": 5.614, "failures": [], "structure_from_the_learned_potential": {"cubic_cell_side_angstrom": 10.197, "positions_angstrom": {"Al": [[1.623, 3.185, 5.768], [4.796, 8.378, 6.427], [7.382, 8.203, 0.736], [1.978, 0.184, 5.365], [7.381, 7.807, 8.26], [0.527, 5.311, 7.054], [8.697, 1.333, 9.766], [3.224, 0.336, 1.033], [1.043, 1.911, 2.937], [6.062, 3.118, 3.371], [9.54, 9.88, 1.841], [6.37, 8.969, 3.688], [1.159, 7.251, 4.671], [4.326, 1.259, 3.933], [3.471, 8.551, 3.599], [0.377, 8.304, 7.329], [5.417, 2.837, 6.744], [3.384, 7.925, 8.772], [8.788, 2.639, 2.506], [0.556, 5.03, 2.189], [6.404, 3.118, 0.199], [8.893, 3.421, 7.127], [0.368, 3.403, 9.975], [5.659, 5.631, 9.896], [8.018, 7.87, 5.589], [1.182, 9.71, 9.687], [6.543, 5.276, 6.882], [6.374, 0.633, 1.619], [3.282, 3.302, 1.155], [8.712, 5.571, 9.727], [3.346, 5.511, 6.373], [9.178, 7.115, 3.109], [2.708, 2.224, 8.553], [7.271, 5.659, 3.92], [0.111, 1.101, 7.429], [4.612, 7.658, 1.037]], "Hf": [[7.38, 1.262, 5.288], [3.674, 5.182, 3.441], [5.486, 0.454, 8.704]], "O": [[8.841, 8.113, 7.243], [3.847, 7.163, 2.545], [9.454, 2.426, 0.775], [10.168, 5.006, 0.465], [8.421, 7.289, 9.729], [2.416, 4.649, 1.99], [7.236, 7.412, 3.794], [4.899, 8.53, 4.649], [4.35, 2.819, 2.778], [0.186, 3.46, 2.878], [2.463, 0.724, 9.487], [2.132, 3.334, 9.812], [9.597, 7.744, 4.69], [6.103, 9.027, 1.856], [4.846, 3.996, 0.32], [2.93, 4.014, 4.913], [6.486, 6.184, 8.358], [7.656, 9.572, 4.848], [1.931, 8.845, 4.41], [4.965, 1.04, 0.53], [4.123, 6.619, 9.776], [7.123, 3.582, 7.027], [5.756, 4.883, 3.516], [3.643, 10.127, 2.759], [2.878, 6.443, 4.798], [2.112, 4.61, 7.257], [0.929, 6.88, 6.452], [1.536, 8.265, 8.721], [3.741, 7.093, 7.123], [7.05, 1.846, 9.343], [4.914, 4.649, 6.588], [4.247, 9.317, 7.858], [8.815, 8.3, 1.914], [9.647, 1.027, 2.964], [9.332, 5.084, 8.107], [1.458, 1.731, 4.618], [9.873, 0.172, 8.938], [10.196, 3.997, 5.979], [6.077, 0.691, 3.436], [6.243, 1.036, 6.92], [8.075, 0.228, 0.91], [6.928, 2.5, 1.792], [9.717, 2.607, 8.566], [4.394, 2.276, 8.107], [6.197, 6.815, 0.918], [7.295, 4.584, 10.105], [1.664, 1.999, 7.154], [6.495, 8.078, 6.675], [6.647, 9.058, 9.345], [3.595, 8.909, 0.275], [5.493, 2.45, 4.995], [0.798, 9.855, 6.587], [8.989, 1.682, 6.41], [3.657, 0.554, 5.393], [2.301, 1.837, 1.701], [0.755, 6.548, 3.033], [7.787, 2.9, 4.001], [0.936, 9.707, 1.185], [7.617, 5.876, 5.654], [8.63, 5.452, 2.818]]}}, "structure_relaxed_by_dft": {"cubic_cell_side_angstrom": 10.187, "positions_angstrom": {"Al": [[1.617, 3.176, 5.759], [4.792, 8.354, 6.422], [7.373, 8.199, 0.734], [1.976, 0.187, 5.366], [7.375, 7.795, 8.253], [0.526, 5.299, 7.056], [8.687, 1.335, 9.751], [3.221, 0.343, 1.034], [1.038, 1.908, 2.93], [6.055, 3.122, 3.366], [9.527, 9.876, 1.837], [6.369, 8.954, 3.686], [1.164, 7.246, 4.672], [4.321, 1.261, 3.924], [3.471, 8.544, 3.592], [0.379, 8.293, 7.326], [5.411, 2.83, 6.733], [3.381, 7.908, 8.762], [8.777, 2.658, 2.502], [0.547, 5.041, 2.19], [6.387, 3.107, 0.201], [8.881, 3.412, 7.117], [0.36, 3.408, 9.959], [5.654, 5.62, 9.887], [8.013, 7.863, 5.59], [1.191, 9.696, 9.682], [6.538, 5.269, 6.873], [6.369, 0.633, 1.615], [3.27, 3.308, 1.145], [8.698, 5.562, 9.725], [3.341, 5.495, 6.359], [9.168, 7.122, 3.114], [2.703, 2.227, 8.539], [7.283, 5.635, 3.92], [0.106, 1.098, 7.423], [4.604, 7.648, 1.031]], "Hf": [[7.368, 1.267, 5.271], [3.677, 5.17, 3.431], [5.473, 0.455, 8.692]], "O": [[8.834, 8.101, 7.245], [3.839, 7.153, 2.542], [9.431, 2.434, 0.77], [10.155, 5.007, 0.466], [8.41, 7.28, 9.723], [2.41, 4.654, 1.987], [7.243, 7.396, 3.792], [4.895, 8.523, 4.645], [4.344, 2.828, 2.777], [0.196, 3.461, 2.868], [2.466, 0.728, 9.477], [2.123, 3.327, 9.802], [9.594, 7.753, 4.692], [6.099, 9.017, 1.86], [4.834, 3.993, 0.321], [2.919, 4.003, 4.902], [6.483, 6.171, 8.353], [7.643, 9.558, 4.853], [1.939, 8.84, 4.414], [4.958, 1.045, 0.529], [4.121, 6.607, 9.765], [7.112, 3.575, 7.027], [5.757, 4.887, 3.51], [3.648, 10.12, 2.757], [2.874, 6.429, 4.792], [2.113, 4.593, 7.249], [0.93, 6.868, 6.449], [1.54, 8.256, 8.712], [3.735, 7.074, 7.115], [7.038, 1.838, 9.333], [4.914, 4.643, 6.56], [4.242, 9.302, 7.844], [8.803, 8.297, 1.91], [9.619, 1.038, 2.956], [9.32, 5.068, 8.108], [1.435, 1.721, 4.614], [9.866, 0.169, 8.937], [10.185, 3.99, 5.974], [6.08, 0.695, 3.431], [6.241, 1.027, 6.911], [8.061, 0.229, 0.907], [6.917, 2.498, 1.794], [9.702, 2.595, 8.554], [4.39, 2.283, 8.098], [6.19, 6.808, 0.918], [7.283, 4.572, 10.103], [1.659, 1.991, 7.142], [6.489, 8.052, 6.668], [6.636, 9.047, 9.333], [3.595, 8.905, 0.273], [5.495, 2.447, 4.985], [0.799, 9.842, 6.586], [8.977, 1.674, 6.397], [3.651, 0.578, 5.389], [2.3, 1.84, 1.702], [0.757, 6.558, 3.034], [7.781, 2.926, 3.997], [0.941, 9.706, 1.192], [7.625, 5.864, 5.654], [8.641, 5.45, 2.806]]}}, "run_times": ["melt and quench on the learned potential PET-MAD-S 1.6 (with VASP's single points, to correct its pressure), 6 runs (99 to 101 atoms): 2,658 to 2,806 s each on 4 vCPUs (Intel Xeon).", "r²SCAN+rVV10 relaxation in VASP, 6 runs (99 to 101 atoms): 201 to 369 s each on 16 vCPUs (AMD EPYC, Intel Xeon).", "r²SCAN response to a field in VASP, 4 runs (99 to 101 atoms): 625 to 837 s each on 16 vCPUs (AMD EPYC, Intel Xeon).", "r²SCAN+rVV10 force constants in VASP, 4 runs (99 to 101 atoms): 430 to 597 s each on 16 vCPUs (AMD EPYC).", "r²SCAN+rVV10 elastic constants in VASP, 6 runs (99 to 101 atoms): 553 to 894 s each on 16 vCPUs (AMD EPYC, Intel Xeon).", "HSE06 levels in VASP, 4 runs (99 to 101 atoms): 108 to 145 s each on 16 vCPUs (AMD EPYC, Intel Xeon).", "r²SCAN optical spectrum in VASP, 4 runs (99 to 101 atoms): 299 to 478 s each on 16 vCPUs (AMD EPYC, Intel Xeon)."]}